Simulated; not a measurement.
{"formula": "BaHo2CuO5", "space_group": "Pnma", "property": "lattice thermal conductivity", "of": {"temperature_K": 600}, "method": {"name": "the phonons' Boltzmann equation with three-phonon, four-phonon and isotope scattering but none by spins, and wave-like tunnelling between branches, on forces from r²SCAN", "program": "Our DFT code, phono3py 4.13 and FourPhonon 1.3, with our own scripts for the force constants", "known_error": "In our test of r²SCAN near 300 K on 7 crystals with such strongly damped phonons, it was typically a factor of 1.4 from the measured value, and mostly too low. None of those was a metal or a magnet, or held hydrogen."}, "notes": ["The conductivity is a mean over directions, for the perfect lattice as it is at 0 K, whether or not that survives to this temperature.", "The force constants were fitted to the forces in 20 randomly displaced supercells, with Born charges found by perturbation theory in our DFT code with PBEsol+U, on the crystal as relaxed in that, with a U of 7 eV on Cu.", "The strongest bonds set the cubic forces' share, which says little of a loosely held atom.", "The carriers' medians are weighted by the heat that each mode carries, and that of the free path needn't be the product of the other two. These medians follow whichever modes still carry the heat, so more scattering can raise them.", "Branches are counted from the lowest at each wavevector.", "The phonons' mesh has 147 wavevectors, and a listed mode's share of the heat is that of all its equivalent wavevectors together. The modes nearest Γ also stand for the longer waves that the mesh misses, so their shares, and those of the lowest frequencies, depend on the mesh.", "Tunnelling between branches is in the conductivity, and is left out of the shares of the heat and of the medians.", "The 4f levels of Ho, which scatter phonons and hold heat in a real crystal, are left out.", "An element's sites are numbered in the order in which the structure lists them.", "The heat capacity and the diffusivity too are the vibrations' alone.", "Wavevectors q are in the reciprocal axes of the conventional cell.", "Our tests of these vibrations against measurement had no crystal with a partly filled 4f shell in the core.", "The remaining notes are on the crystal's structure and ground state.", "Ho is calculated as trivalent, with its 4f electrons held in the core, so their moment and levels are left out. Its PAW file is pslibrary's, regenerated with an added f projector that was set by agreement with VASP.", "r²SCAN can choose the wrong magnetic order, or give one to a crystal that really has none."], "caution": "Some of these results are doubtful; see the notes after them.", "structure": {"cell": {"a": 12.1, "b": 5.634, "c": 7.106}, "sites": [["Ba", "4c", 0.0951, 0.25, 0.0695], ["Ho", "4c", 0.2121, 0.25, 0.6152], ["Ho", "4c", 0.4258, 0.25, 0.8973], ["Cu", "4c", 0.3392, 0.25, 0.2839], ["O", "4c", 0.3994, 0.25, 0.5827], ["O", "8d", 0.0676, 0.5062, 0.6638], ["O", "8d", 0.2277, 0.0041, 0.3561]], "relaxed_in": "r²SCAN", "starting_structure": "a measured one from the Crystallography Open Database"}, "values": {"conductivity_W_per_m_K": 2.4, "conductivity_by_axis_W_per_m_K": {"a": 2.4, "b": 2.7, "c": 2.1}, "isotopically_pure_conductivity_W_per_m_K": 2.4, "conductivity_in_100_nm_grains_W_per_m_K": 2.0, "conductivity_by_axis_within_one_100_nm_grain_W_per_m_K": {"a": 2.0, "b": 2.3, "c": 1.7}, "frequency_below_which_heat_is_carried_in_100_nm_grains_cm-1": {"50%": 57, "90%": 185}, "percent_of_heat_by_the_lowest_three_branches_in_100_nm_grains": 59, "lattice_thermal_diffusivity_mm2_per_s": 0.82, "isochoric_heat_capacity_MJ_per_m3_K": 2.93, "heat_carriers": {"median_free_path_nm": 25, "median_speed_km_per_s": 2.6, "median_lifetime_ps": 7.3, "percent_of_heat_capacity_that_carries_half_the_heat": 0.45}, "frequency_below_which_heat_is_carried_cm-1": {"50%": 50, "90%": 148}, "percent_of_heat_by_frequency_cm-1": {"0 to 50": 52, "50 to 100": 30, "100 to 150": 8, "150 to 200": 3, "200 to 250": 1, "250 to 300": 1, "over 300": 5}, "percent_of_heat_by_branch": {"1": 21, "2": 28, "3": 17, "4": 5, "5": 7, "6": 0, "7 to 108": 22}, "modes_that_carry_the_most_heat": [{"branch": 3, "at": "q = (0, 1/7, 0)", "equivalent_wavevectors": 2, "frequency_cm-1": 50, "speed_km_per_s": 5.6, "lifetime_ps": 12, "percent_of_heat": 4.9}, {"branch": 3, "at": "q = (0, 0, 1/7)", "equivalent_wavevectors": 2, "frequency_cm-1": 33, "speed_km_per_s": 4.8, "lifetime_ps": 20, "percent_of_heat": 4.0}, {"branch": 3, "at": "q = (0, 1/7, 1/7)", "equivalent_wavevectors": 4, "frequency_cm-1": 57, "speed_km_per_s": 5.0, "lifetime_ps": 7.5, "percent_of_heat": 3.8}, {"branch": 2, "at": "q = (1/3, 1/7, 1/7)", "equivalent_wavevectors": 8, "frequency_cm-1": 46, "speed_km_per_s": 2.9, "lifetime_ps": 10, "percent_of_heat": 3.3}, {"branch": 2, "at": "q = (1/3, 0, 0)", "equivalent_wavevectors": 2, "frequency_cm-1": 30, "speed_km_per_s": 3.1, "lifetime_ps": 22, "percent_of_heat": 3.1}, {"branch": 2, "at": "q = (0, 0, 1/7)", "equivalent_wavevectors": 2, "frequency_cm-1": 22, "speed_km_per_s": 3.3, "lifetime_ps": 32, "percent_of_heat": 3.0}, {"branch": 2, "at": "q = (1/3, 0, 1/7)", "equivalent_wavevectors": 4, "frequency_cm-1": 32, "speed_km_per_s": 2.8, "lifetime_ps": 16, "percent_of_heat": 2.8}, {"branch": 5, "at": "q = (1/3, 0, 1/7)", "equivalent_wavevectors": 4, "frequency_cm-1": 63, "speed_km_per_s": 4.2, "lifetime_ps": 6.9, "percent_of_heat": 2.6}], "heat_capacity_weighted_anharmonic_linewidth_percent_of_frequency": 4.9, "cubic_forces_at_classical_thermal_displacements_percent_of_harmonic": 21, "four_phonon_percent_of_heat_carrying_phonons_scattering": 10, "tunnelling_percent_of_conductivity": 25}, "ground_state": {"method": "r²SCAN", "program": "our DFT code", "energy_above_hull_meV_per_atom": 0, "magnetic_order_without_4f_moments": "antiferromagnetic"}, "notes_on_the_results": {"notes": ["The forces are those of the antiferromagnetic state that was calculated, at 0 K. Its spins then have less symmetry than the crystal, so the fit averages the force constants over their domains, and misses the harmonic forces by 0.4%. Heat that the spins carry is left out, and so is their scattering of phonons. That scattering would lower the lattice's part, above all where the spins are disordered. In our test at 300 K, MnF₂, MnO and MnTe, and NiO and Fe₂O₃ with a U, came out at 0.7 to 1.4 times their measured conductivities, but Cr₂O₃ at 3.4 times.", "The conductivity would be 8% higher without four-phonon scattering, and unchanged in the relaxation-time approximation.", "Our own correction for the longest sound waves, which phono3py's mesh samples poorly, gives 14% of the conductivity.", "The grains' walls are taken to scatter every phonon. The conductivity in grains includes 0.61 W/(m K) of tunnelling, which was calculated again with the walls' scattering added to the modes' widths. The values by axis within one grain include tunnelling.", "Tunnelling isn't calculated again for the mean values without four-phonon scattering and with one isotope of each element, but is held at 0.61 W/(m K).", "By the fitted force constants, the lowest optical mode at Γ is 65 cm⁻¹, moving the atoms mostly along c, with 57% of its kinetic energy on Ba and 34% on Ho (28% on Ho1); and the lowest mode of the waves that double the cell, at q = (1/2, 0, 0), is 36 cm⁻¹, moving the atoms mostly along b, with 54% of its kinetic energy on Ho (28% on Ho1 and 26% on Ho2), 23% on Ba and 12% on O. Under 40 cm⁻¹ the fit can be off by tens of cm⁻¹, and can hide a weak instability. A mode can be low because its atoms are heavy, so these shares needn't show which atom is held most loosely.", "At 600 K its phonons are strongly damped. Heat then also shifts their frequencies, which is left out, and can change the value by a third or more.", "A separate calculation of its harmonic spectrum, by frozen waves, found no imaginary mode at its own wavevectors.", "The remaining notes are on the crystal's structure and ground state.", "Without a U, the gap in r²SCAN of a compound with moments on an open d shell can be several times too narrow."]}, "run_times": {"this_property": ["Drawing of randomly displaced supercells: 6 s on 4 vCPUs (Intel Xeon).", "Our DFT code, r²SCAN single point, 24 runs (spin-polarised): from 2.2 min (288 atoms, 2 k-points) to 15 min (360 atoms, 4 k-points) on 16 vCPUs (Intel Xeon), summing to 2.1 h.", "Our DFT code, PBEsol+U single point, 3 runs (72 atoms, spin-polarised): from 3.6 min to 4.5 min (both of those: 16 k-points) on 16 vCPUs, summing to 12 min.", "Our DFT code, PBEsol+U search for the lowest filling of the orbitals (72 atoms, 4 k-points, spin-polarised, light settings): 56 s on 4 vCPUs (Intel Xeon).", "Our DFT code, PBEsol+U relaxation (72 atoms, 16 k-points, spin-polarised, 8 steps): 12 min on 16 vCPUs (AMD EPYC).", "Our DFT code, PBEsol+U single point with band energies (72 atoms, 48 k-points, bands at 56 k-points, spin-polarised): 7.2 min on 32 vCPUs (Intel Xeon).", "Our DFT code, PBEsol+U single point with band energies, 2 runs (72 atoms, 48 k-points, spin-polarised): 5.8 min (bands at 25 k-points) and 16 min (bands at 16 k-points) on 16 vCPUs (Intel Xeon).", "Our DFT code, PBEsol+U DFPT permittivity and Born charges with their ground state (72 atoms, 16 k-points, 128-point k-mesh for the field's response in a reduced basis, spin-polarised): 36 min on 32 vCPUs (Intel Xeon).", "phono3py and FourPhonon, phonon Boltzmann transport with three-phonon scattering and randomly sampled four-phonon processes, after a fit of force constants to given forces (36 atoms, 147 three-phonon q-points): 6.4 min on 16 vCPUs (Intel Xeon).", "Together these used 70 vCPU-hours."]}}